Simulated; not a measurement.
{"formula": "CeRhAsN", "space_group": "P4/nmm", "property": "plasma frequency and Fermi velocity", "method": {"name": "r²SCAN", "program": "Our DFT code and BoltzTraP2 26.3.1", "known_error": "In our tests on 28 metals, its plasma frequencies missed the measured ones by 13% in the median and were mostly too high, most of all in the magnets Fe and FeSn, at 1.7 and 2.6 times the measured."}, "notes": ["BoltzTraP2 interpolated the bands from 360 irreducible k-points. The sums over the Fermi surface are at 300 K, without spin–orbit coupling. The plasma frequency is Drude's, unscreened. All electrons are taken to have one mean free path λ, which isn't calculated. Correlations that make electrons heavier are left out.", "Where Ce's 4f states lie at the Fermi level, their correlation can make the real velocity and plasma frequency far lower.", "The remaining notes are on the crystal's structure and ground state.", "r²SCAN leaves the 4f electron of trivalent Ce at the Fermi level, which can make an insulator a metal. A partly filled 4f shell has several states in r²SCAN, and a calculation can end in one that is up to 0.1 eV per atom above the lowest."], "structure": {"origin_choice": 2, "cell": {"a": 4.024, "c": 8.484}, "sites": [["Ce", "2c", 0.25, 0.25, 0.372], ["Rh", "2a", 0.75, 0.25, 0], ["As", "2c", 0.25, 0.25, 0.8379], ["N", "2b", 0.75, 0.25, 0.5]], "relaxed_in": "r²SCAN", "starting_structure": "a calculated one from the Alexandria database"}, "values": {"plasma_frequency_eV": 2.5, "rms_fermi_velocity_1e5_m_per_s": 2.6, "resistivity_times_mean_free_path_1e-16_ohm_m2": 21.6, "lowest_plasma_frequency_eV": 0.72, "highest_plasma_frequency_eV": 3.02, "resistivity_times_mean_free_path_along_best_axis_1e-16_ohm_m2": 14.9, "resistivity_times_mean_free_path_along_worst_axis_1e-16_ohm_m2": 219}, "ground_state": {"method": "r²SCAN", "program": "our DFT code", "energy_above_hull_meV_per_atom": 0, "magnetic_order": "none"}, "repeats": [{"of": "a sum over the Fermi surface", "report": ["Fermi surface at 300 K, on the structure that our DFT code relaxed, by BoltzTraP2 on VASP's bands in r²SCAN without spin–orbit coupling.", "The plasma frequency is 3.00 eV in the ab plane and 0.73 along c, with a root mean square of 2.48. The root-mean-square velocity is 2.57 × 10⁵ m/s. On its own k-mesh and at 300 K, this sum has 0.61 states per eV and atom at the Fermi level.", "With one mean free path for all electrons, the resistivity times that path is 14.9 × 10⁻¹⁶ Ω m² in the ab plane and 210 along c, with a harmonic mean of 21.6.", "Each run chooses its own uniform k-mesh, which here has 4,046 points, so part of any difference from another run may be the mesh's."], "run_times": {"this_calculation": ["BoltzTraP2, band interpolation and Boltzmann transport, 3 runs (8 atoms, 6 bands): from 2 s (65 irreducible k-points) to 4 s (360 irreducible k-points) on 4 vCPUs (AMD EPYC), summing to 9 s."]}}], "notes_on_the_results": {"notes": ["The plasma frequency is 3.02 eV in the ab plane and 0.72 along c, with a root mean square of 2.50. On their own k-mesh, these sums have 0.61 states per eV and atom at the Fermi level.", "The resistivity times λ is 14.9 × 10⁻¹⁶ Ω m² in the ab plane and 219 along c, with a harmonic mean of 21.6."]}, "run_times": {"this_property": ["Our DFT code, r²SCAN single point with band energies, 2 runs (8 atoms, 300 k-points): 23 s (bands at 65 k-points) and 26 s (bands at 147 k-points) on 4 vCPUs (Intel Xeon).", "Our DFT code, r²SCAN single point with band energies, 3 runs (8 atoms, 300 k-points): from 10 s (bands at 360 k-points) to 15 s (bands at 320 k-points) on 16 vCPUs (Intel Xeon), summing to 39 s.", "BoltzTraP2, band interpolation and Boltzmann transport, 3 runs (8 atoms, 6 bands): from 3 s (65 irreducible k-points) to 5 s (147 irreducible k-points) on 4 vCPUs (AMD EPYC), summing to 11 s.", "Together these used 14 vCPU-minutes."]}}